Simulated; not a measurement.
{"formula": "Sr2GaMoO6", "space_group": "P2_1/c", "property": "pair of antisites", "of": {"defect": "Ga and Mo on each other's sites", "charge": 0}, "method": {"name": "r²SCAN+U (U = 2.7 eV on Mo) supercell, relaxed in a fixed cell", "program": "dft", "known_error": "It wasn't checked against measurement; in our tests larger cells changed it by up to 0.52 eV, and may change it by more where the two atoms aren't neighbours or leave their sites."}, "notes": ["Two nearby atoms of unlike elements, from among Ga, Mo and Sr, were exchanged in a ferromagnetic supercell of 80 atoms that repeats every 11.1 Å, and all atoms were relaxed in the fixed cell.", "Only the neutral defect was calculated, though in a crystal with a gap a charged one may cost less.", "The remaining notes are on the crystal's structure and ground state.", "The crystal's structure is within 0.1 Å of space group C2/m.", "The gap in r²SCAN+U may be too narrow, but a U on Mo or W can also open a gap in a crystal that is really a metal.", "r²SCAN+U can choose the wrong magnetic order, or give one to a crystal that really has none.", "A U can give moments to a compound with one d electron that really has none, as it does the metal SrVO₃, and VO₂, whose ions really pair."], "caution": "Some of these results are doubtful; see the notes after them.", "values": {"energy_to_exchange_two_nearby_atoms_eV": 0.44}, "structure": {"cell": {"a": 5.56, "b": 5.528, "c": 9.641, "beta": 125.19}, "sites": [["Sr", "4e", 0.249, 0.0004, 0.7496], ["Ga", "2a", 0, 0, 0], ["Mo", "2d", 0.5, 0, 0.5], ["O", "4e", 0.2235, 0.253, 0.4773], ["O", "4e", 0.2398, 0.7567, 0.4812], ["O", "4e", 0.2883, -0.0014, 0.2477]], "relaxed_in": "r²SCAN+U (U = 2.7 eV on Mo)", "starting_structure": "a calculated one from the Alexandria database"}, "ground_state": {"method": "r²SCAN+U", "program": "dft", "energy_above_hull_meV_per_atom": 15, "magnetic_order": "ferromagnetic"}, "notes_on_the_results": {"notes": ["Those differ slightly, which adds to the error of any difference between the runs, and can by itself fail a check.", "The cheapest pair is Ga–Mo (3.92 Å), whose exchange takes 0.44 eV.", "The mean distance to the atoms that were nearest to each site goes from 1.98 to 1.95 Å with Mo on Ga's site (6 O) and from 1.97 to 1.99 Å with Ga on Mo's site (6 O).", "The exchanged atoms' moments: Mo +0.6 μB, against +0.5 on its own site. Each is counted in a sphere whose size follows the atom's shortest bond, so part of a change can come from that. The crystal's gap in r²SCAN+U is 1.00 eV, and the swap leaves no level deep in it, and no free electrons or holes. Its filled levels lie up to about 0.1 eV above the valence band.", "With a U, electrons can settle in several states. Those beside the swap weren't fully searched, and no start moved an electron between atoms, so a lower state may have been missed.", "One Sr lies 6.5 Å away, about as far as the supercell reaches, yet its bond to one O, which is 4.3 Å from the defect, goes from 2.77 to 2.94 Å. So the distortion may be that of the defect and its copies together, and a lone one's may differ. A learned potential (PET-OMat) finds the crystal itself ready to distort, which may be its own error, so DFT started from the undistorted crystal. Other minima weren't looked for, and one may be lower. Also relaxed: Ga–Mo (3.94 Å), at the same energy; Ga–Sr (3.39 Å), 4.68 eV higher; Ga–Sr (3.41 Å), 4.80 eV higher; Mo–Sr (3.41 Å), 5.35 eV higher; Mo–Sr (3.39 Å), 5.67 eV higher."]}, "run_times": {"this_property": ["The learned potential PET-OMat, relaxations of a supercell with an antisite pair (80 atoms, 6 defect positions): 40 s on 16 vCPUs (Intel Xeon).", "r²SCAN+U relaxation in a fixed cell, 9 runs (80 atoms, 9 k-points, spin-polarised): from 2.1 min (9 steps) to 16 min (14 steps) on 16 vCPUs, summing to 80 min.", "r²SCAN+U single point (80 atoms, 9 k-points, spin-polarised): 28 min on 16 vCPUs (Intel Xeon).", "r²SCAN+U single point, 8 runs (spin-polarised): from 5 s (20 atoms, 64 k-points) to 4.1 min (80 atoms, 9 k-points) on 16 vCPUs, summing to 19 min.", "r²SCAN+U single point (20 atoms, 36 k-points, spin-polarised): 26 s on 4 vCPUs (Intel Xeon).", "Together these used 34 vCPU-hours.", "Its runs, timed or not, include those on the perfect crystal."]}}